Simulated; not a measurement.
{"formula": "NaCe(CO3)2", "space_group": "Pmc2_1", "property": "band gap", "method": {"name": "HSE06, without phonons or spin–orbit coupling", "program": "dft", "known_error": "We have no test on such magnets, and in our tests on 44 magnetic insulators of 3d metals HSE06 missed the measured gap by 0.7 eV on average."}, "notes": ["Coordinates of k are in the reciprocal axes of the conventional cell.", "The remaining notes are on the crystal's structure and ground state.", "r²SCAN+U can choose the wrong magnetic order, or give one to a crystal that really has none."], "caution": "The crystal's structure or ground state is in some doubt; see the notes after the results.", "values": {"band_gap_eV": 4.68, "gap_type": "direct", "valence_top_at": "zone-boundary point k = (0, 0.5, 0)", "conduction_bottom_at": "zone-boundary point k = (0, 0.5, 0)", "least_direct_gap_eV": 4.68, "sizes_of_the_largest_moments_within_atomic_spheres_μB": {"Ce": 0.96}}, "structure": {"cell": {"a": 5.15, "b": 6.409, "c": 7.125}, "sites": [["Na", "2a", 0, 0.0226, 0], ["Ce", "2b", 0.5, 0.3645, 0.2964], ["C", "2a", 0, 0.4677, 0.9689], ["C", "2b", 0.5, 0.0865, 0.7161], ["O", "2a", 0, 0.3553, 0.3853], ["O", "2b", 0.5, 0.2688, 0.6386], ["O", "4c", 0.2185, 0.3788, 0.0052], ["O", "4c", 0.2876, 0.009, 0.2528]], "relaxed_in": "r²SCAN+U (U = 1 eV on Ce)", "starting_structure": "a calculated one from the Materials Project"}, "ground_state": {"method": "r²SCAN+U", "program": "dft", "energy_above_hull_meV_per_atom": 0, "band_gap_eV": 1.97, "magnetic_order": "ferromagnetic", "kind_of_order_is_decided_in_this_method": false}, "notes_on_the_results": {"notes": ["Both edges belong to the majority spin.", "The conduction bands are as low at Γ, to within 0.01 eV.", "The remaining notes are on the crystal's structure and ground state.", "The magnetic order is undecided, since the lowest states are too close to rank with confidence.", "The gap depends on the order: in r²SCAN+U and on the same k-points, another state, with opposed spins and no net moment, has a gap that is 0.06 eV wider."]}, "run_times": {"this_property": ["HSE06 single point with band energies (20 atoms, 36 k-points, bands at 6 k-points, spin-polarised): 3.4 min on 16 vCPUs (AMD EPYC)."]}}